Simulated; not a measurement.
{"series": "Exchange of OMe in Zr(OMe)4 with a co-reactant, in the gas", "what_changes": "the co-reactant", "about": "These values are gathered from the members' own records, and the series may have further members that aren't given here. A pair of members is compared in the methods that have both. The methods disagree on it if two put it in opposite orders, each by more than any stated margin, and it's otherwise too close to tell if one is within that margin. Signs are counted likewise. A percentage is null where the mean size is within the margin. Agreement between methods doesn't show that they're right.", "quantities": [{"quantity": "the reaction's enthalpy at 298 K, in kJ/mol", "methods_and_checks": ["Single points, in Gaussian bases, on PBE0-D3(BJ) structures, with shared vibrational and spin–orbit terms. CCSD(T) is in a triple-zeta basis, with MP2's correction to quadruple zeta. A member may never have been made. The check that follows covers only the members that are marked as within it. On 30 measured exchange enthalpies (nearly all the mean, per ligand, of replacing all of a centre's halides, methyls or hydrides with HF or water), ωB97M-V is off by a mean of 5 kJ/mol (11%), and passes the marks that were set beforehand."], "members": [{"member": "HF, which leaves F on the centre and gives H–OMe", "ωB97M-V": -49.7, "PBE0-D3(BJ)": -47.5, "r²SCAN-D4": -51.6, "ωB97M(2)": -47.5, "CCSD(T)": -42.1}, {"member": "NH3, which leaves NH2 on the centre and gives H–OMe", "ωB97M-V": 76.8, "PBE0-D3(BJ)": 75.8, "r²SCAN-D4": 78.6, "ωB97M(2)": 78.9, "CCSD(T)": 78.1}, {"member": "H2O, which leaves OH on the centre and gives H–OMe", "ωB97M-V": 8.0, "PBE0-D3(BJ)": 10.7, "r²SCAN-D4": 10.4, "ωB97M(2)": 10.3, "CCSD(T)": 11.8}, {"member": "H2S, which leaves SH on the centre and gives H–OMe", "ωB97M-V": 36.6, "PBE0-D3(BJ)": 29.0, "r²SCAN-D4": 32.6, "ωB97M(2)": 34.8, "CCSD(T)": 35.5}], "agreement": {"margin": 4.0, "all methods": {"on_each_member's_sign": {"agree": 4, "disagree": 0}, "on_each_pair's_order": {"agree": 6, "disagree": 0}}, "PBE0-D3(BJ) against ωB97M-V": {"on_each_member's_sign": {"agree": 4, "disagree": 0}, "on_each_pair's_order": {"agree": 6, "disagree": 0}, "mean_difference": -0.925, "mean_absolute_difference_as_percent_of_the_mean_size": 7.9, "mean_absolute_difference_in_changes_between_members_as_percent_of_their_mean_size": 8.4}, "r²SCAN-D4 against ωB97M-V": {"on_each_member's_sign": {"agree": 4, "disagree": 0}, "on_each_pair's_order": {"agree": 6, "disagree": 0}, "mean_difference": -0.425, "mean_absolute_difference_as_percent_of_the_mean_size": 5.9, "mean_absolute_difference_in_changes_between_members_as_percent_of_their_mean_size": 5.6}, "ωB97M(2) against ωB97M-V": {"on_each_member's_sign": {"agree": 4, "disagree": 0}, "on_each_pair's_order": {"agree": 6, "disagree": 0}, "mean_difference": 1.2, "mean_absolute_difference_as_percent_of_the_mean_size": 4.9, "mean_absolute_difference_in_changes_between_members_as_percent_of_their_mean_size": 3.0}, "CCSD(T) against ωB97M-V": {"on_each_member's_sign": {"agree": 4, "disagree": 0}, "on_each_pair's_order": {"agree": 6, "disagree": 0}, "mean_difference": 2.9, "mean_absolute_difference_as_percent_of_the_mean_size": 8.1, "mean_absolute_difference_in_changes_between_members_as_percent_of_their_mean_size": 7.0}}}, {"quantity": "the saddle point's enthalpy over the separate reactants at 298 K, in kJ/mol", "methods_and_checks": ["Single points, in Gaussian bases, on PBE0-D3(BJ) structures, with shared vibrational and spin–orbit terms. CCSD(T) is in a triple-zeta basis, with MP2's correction to quadruple zeta. A member may never have been made. The check that follows covers only the members that are marked as within it. A check on 9 measured activation energies (of β-hydride elimination from alkyls of B, Al and Ga, and of the decay of SiH4, Si2H6 and GeH4) missed its marks, as only 5 gave a saddle in PBE0. With ωB97M-V added for such saddles, 9 of the same cases give one, and ωB97M-V is off by a mean of 10 kJ/mol (6.3%), and most on Si2H6, whose saddle lies under its products. Its changes between like molecules are 83% off, and too few are clear for a verdict. Any complex of the two reactants isn't calculated here. Where a Lewis acid meets a base such as NH3 or H2O, the barrier from their complex can be higher by 100 kJ/mol or more."], "members": [{"member": "HF, which leaves F on the centre and gives H–OMe", "note": "The saddle lies below the separate reactants, which first bind to each other.", "ωB97M-V": -43.3, "PBE0-D3(BJ)": -43.6, "r²SCAN-D4": -53.6, "ωB97M(2)": -40.4, "CCSD(T)": -39.7}, {"member": "NH3, which leaves NH2 on the centre and gives H–OMe", "note": "In enthalpy the saddle lies below the separate products, so parting those takes more than this barrier.", "ωB97M-V": 40.4, "PBE0-D3(BJ)": 34.5, "r²SCAN-D4": 30.3, "ωB97M(2)": 42.2, "CCSD(T)": 39.7}, {"member": "H2O, which leaves OH on the centre and gives H–OMe", "note": "The saddle lies below the separate reactants, which first bind to each other. In enthalpy the saddle lies below the separate products, so parting those takes more than this barrier.", "ωB97M-V": -7.2, "PBE0-D3(BJ)": -10.1, "r²SCAN-D4": -18.7, "ωB97M(2)": -5.1, "CCSD(T)": -6.2}, {"member": "H2S, which leaves SH on the centre and gives H–OMe", "note": "In enthalpy the saddle lies below the separate products, so parting those takes more than this barrier.", "ωB97M-V": 14.5, "PBE0-D3(BJ)": 2.0, "r²SCAN-D4": -2.5, "ωB97M(2)": 13.4, "CCSD(T)": 13.3}], "agreement": {"margin": 4.0, "all methods": {"on_each_member's_sign": {"agree": 3, "disagree": 0, "too_close_to_tell": 1}, "on_each_pair's_order": {"agree": 6, "disagree": 0}}, "PBE0-D3(BJ) against ωB97M-V": {"on_each_member's_sign": {"agree": 3, "disagree": 0, "too_close_to_tell": 1}, "on_each_pair's_order": {"agree": 6, "disagree": 0}, "mean_difference": -5.4, "mean_absolute_difference_as_percent_of_the_mean_size": 20.5, "mean_absolute_difference_in_changes_between_members_as_percent_of_their_mean_size": 14.5}, "r²SCAN-D4 against ωB97M-V": {"on_each_member's_sign": {"agree": 3, "disagree": 0, "too_close_to_tell": 1}, "on_each_pair's_order": {"agree": 6, "disagree": 0}, "mean_difference": -12.2, "mean_absolute_difference_as_percent_of_the_mean_size": 46.4, "mean_absolute_difference_in_changes_between_members_as_percent_of_their_mean_size": 8.0}, "ωB97M(2) against ωB97M-V": {"on_each_member's_sign": {"agree": 4, "disagree": 0}, "on_each_pair's_order": {"agree": 6, "disagree": 0}, "mean_difference": 1.43, "mean_absolute_difference_as_percent_of_the_mean_size": 7.5, "mean_absolute_difference_in_changes_between_members_as_percent_of_their_mean_size": 4.5}, "CCSD(T) against ωB97M-V": {"on_each_member's_sign": {"agree": 4, "disagree": 0}, "on_each_pair's_order": {"agree": 6, "disagree": 0}, "mean_difference": 0.675, "mean_absolute_difference_as_percent_of_the_mean_size": 6.2, "mean_absolute_difference_in_changes_between_members_as_percent_of_their_mean_size": 5.9}}}]}